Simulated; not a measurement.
{"formula": "Ca2CoTeO6", "space_group": "P2_1/c", "property": "infrared spectrum", "method": {"name": "r²SCAN+U (U = 2.3 eV on Co), from the harmonic vibrations at Γ and the Born charges, with those charges from Berry phases, and with the electronic permittivity in HSE06", "program": "dft", "known_error": "In our tests of r²SCAN on 200 measured infrared and Raman lines of 41 crystals, half of the frequencies were within 1.6% and nine in ten within 7%, soft ones worst, but no intensity was compared with a measurement; none of those tests was on a magnet."}, "notes": ["In our tests HSE06's electronic permittivity was 5% below the measured one in MnO, and 7 to 25% below PBEsol+U's in four oxides.", "By symmetry, the optical modes are 12Ag + 12Bg, seen in Raman spectra alone; and 17Au + 16Bu, seen in infrared spectra alone.", "Only a few kinds of bond are examined in naming a mode's motion, so it may also stretch others.", "The magnetic order has less symmetry than the atoms, and the modes are averaged over its domains, so any splitting that it causes is left out.", "The lines are at their harmonic, transverse frequencies. Stability away from Γ wasn't calculated. Intensities are areas, averaged over directions and for a mole of the formula as it's written. A relative one has the largest as 100, and is null where symmetry forbids the line. Brackets give the direction of the field that is absorbed. Only the main shares of the kinetic energy are given.", "The values leave out spin–orbit coupling.", "The remaining notes are on the crystal's structure and ground state.", "In our tests on oxides, the gap in r²SCAN with a U missed measured ones by 0.5 eV on average, and was about as often too wide as too narrow.", "r²SCAN+U can choose the wrong magnetic order, or give one to a crystal that really has none."], "structure": {"cell": {"a": 5.45, "b": 5.613, "c": 9.418, "beta": 125.03}, "sites": [["Ca", "4e", 0.2348, 0.0548, 0.7487], ["Co", "2a", 0, 0, 0], ["Te", "2d", 0.5, 0, 0.5], ["O", "4e", 0.1676, 0.1914, 0.454], ["O", "4e", 0.2607, 0.7168, 0.4468], ["O", "4e", 0.3568, 0.0331, 0.2602]], "relaxed_in": "r²SCAN+U (U = 2.3 eV on Co)", "starting_structure": "a calculated one from the Materials Project"}, "values": {"infrared_active_lines": 33, "strongest_line_cm-1": 420, "its_intensity_km_per_mol": 1049, "total_intensity_km_per_mol": 6729, "highest_polar_longitudinal_frequency_cm-1": 738, "lines": [{"frequency_cm-1": 105, "symmetry": "Au (∥ b)", "relative_intensity": 1, "raman_active": false, "kinetic_energy": "Te 44%, O 27%, Ca 25%"}, {"frequency_cm-1": 126, "symmetry": "Bu (⊥ b)", "relative_intensity": 6, "raman_active": false, "kinetic_energy": "Te 53%, O 30%"}, {"frequency_cm-1": 150, "symmetry": "Bu (⊥ b)", "relative_intensity": 0, "raman_active": false, "kinetic_energy": "Co 71%, Ca 24%"}, {"frequency_cm-1": 152, "symmetry": "Au (∥ b)", "relative_intensity": 3, "raman_active": false, "kinetic_energy": "Co 50%, Ca 32%"}, {"frequency_cm-1": 155, "symmetry": "Ag", "relative_intensity": null, "raman_active": true, "kinetic_energy": "O 79%, Ca 21%"}, {"frequency_cm-1": 160, "symmetry": "Bg", "relative_intensity": null, "raman_active": true, "kinetic_energy": "O 56%, Ca 44%"}, {"frequency_cm-1": 166, "symmetry": "Au (∥ b)", "relative_intensity": 0, "raman_active": false, "kinetic_energy": "Ca 39%, Co 33%, Te 24%"}, {"frequency_cm-1": 171, "symmetry": "Ag", "relative_intensity": null, "raman_active": true, "kinetic_energy": "Ca 71%, O 29%"}, {"frequency_cm-1": 175, "symmetry": "Au (∥ b)", "relative_intensity": 2, "raman_active": false, "kinetic_energy": "Co 42%, Ca 30%, Te 21%"}, {"frequency_cm-1": 186, "symmetry": "Ag", "relative_intensity": null, "raman_active": true, "kinetic_energy": "Ca 83%, O 17%"}, {"frequency_cm-1": 188, "symmetry": "Bu (⊥ b)", "relative_intensity": 30, "raman_active": false, "kinetic_energy": "Ca 64%, O 18%"}, {"frequency_cm-1": 196, "symmetry": "Bg", "relative_intensity": null, "raman_active": true, "kinetic_energy": "O 52%, Ca 48%"}, {"frequency_cm-1": 199, "symmetry": "Au (∥ b)", "relative_intensity": 10, "raman_active": false, "kinetic_energy": "Co 42%, Te 28%, O 25%"}, {"frequency_cm-1": 208, "symmetry": "Bu (⊥ b)", "relative_intensity": 19, "raman_active": false, "kinetic_energy": "Ca 59%, O 16%, Co 16%"}, {"frequency_cm-1": 217, "symmetry": "Bg", "relative_intensity": null, "raman_active": true, "kinetic_energy": "O 78%, Ca 22%"}, {"frequency_cm-1": 218, "symmetry": "Au (∥ b)", "relative_intensity": 0, "raman_active": false, "kinetic_energy": "Co 48%, Ca 38%"}, {"frequency_cm-1": 218, "symmetry": "Bg", "relative_intensity": null, "raman_active": true, "kinetic_energy": "Ca 61%, O 39%"}, {"frequency_cm-1": 223, "symmetry": "Bu (⊥ b)", "relative_intensity": 32, "raman_active": false, "kinetic_energy": "Co 68%, O 18%"}, {"frequency_cm-1": 225, "symmetry": "Bu (⊥ b)", "relative_intensity": 32, "raman_active": false, "kinetic_energy": "Co 66%, O 21%"}, {"frequency_cm-1": 238, "symmetry": "Au (∥ b)", "relative_intensity": 12, "raman_active": false, "kinetic_energy": "O 37%, Co 33%, Ca 17%"}, {"frequency_cm-1": 253, "symmetry": "Ag", "relative_intensity": null, "raman_active": true, "kinetic_energy": "O 65%, Ca 35%"}, {"frequency_cm-1": 254, "symmetry": "Au (∥ b)", "relative_intensity": 27, "raman_active": false, "kinetic_energy": "O 45%, Ca 34%"}, {"frequency_cm-1": 256, "symmetry": "Bg", "relative_intensity": null, "raman_active": true, "kinetic_energy": "Ca 82%, O 18%"}, {"frequency_cm-1": 260, "symmetry": "Ag", "relative_intensity": null, "raman_active": true, "kinetic_energy": "Ca 69%, O 31%"}, {"frequency_cm-1": 266, "symmetry": "Bu (⊥ b)", "relative_intensity": 4, "raman_active": false, "kinetic_energy": "Ca 44%, O 27%, Co 18%"}, {"frequency_cm-1": 287, "symmetry": "Au (∥ b)", "relative_intensity": 3, "raman_active": false, "kinetic_energy": "O 69%, Ca 20%"}, {"frequency_cm-1": 302, "symmetry": "Bg", "relative_intensity": null, "raman_active": true, "kinetic_energy": "O 66%, Ca 34%"}, {"frequency_cm-1": 307, "symmetry": "Bu (⊥ b)", "relative_intensity": 0, "raman_active": false, "kinetic_energy": "O 71%, Te 18%"}, {"frequency_cm-1": 308, "symmetry": "Ag", "relative_intensity": null, "raman_active": true, "kinetic_energy": "O 84%, Ca 16%"}, {"frequency_cm-1": 319, "symmetry": "Au (∥ b)", "relative_intensity": 0, "raman_active": false, "kinetic_energy": "O 64%, Ca 21%"}, {"frequency_cm-1": 336, "symmetry": "Bu (⊥ b)", "relative_intensity": 0, "raman_active": false, "kinetic_energy": "O 65%, Ca 19%, Te 15%"}, {"frequency_cm-1": 366, "symmetry": "Au (∥ b)", "relative_intensity": 13, "raman_active": false, "kinetic_energy": "O 77%"}, {"frequency_cm-1": 370, "symmetry": "Bu (⊥ b)", "relative_intensity": 7, "raman_active": false, "kinetic_energy": "O 72%, Te 18%"}, {"frequency_cm-1": 381, "symmetry": "Au (∥ b)", "relative_intensity": 60, "raman_active": false, "kinetic_energy": "O 70%, Te 27%"}, {"frequency_cm-1": 388, "symmetry": "Ag", "relative_intensity": null, "raman_active": true, "kinetic_energy": "O 96%"}, {"frequency_cm-1": 399, "symmetry": "Bu (⊥ b)", "relative_intensity": 64, "raman_active": false, "kinetic_energy": "O 78%, Te 19%"}, {"frequency_cm-1": 417, "symmetry": "Bg", "relative_intensity": null, "raman_active": true, "kinetic_energy": "O 96%"}, {"frequency_cm-1": 420, "symmetry": "Bu (⊥ b)", "relative_intensity": 100, "raman_active": false, "kinetic_energy": "O 73%, Te 21%"}, {"frequency_cm-1": 446, "symmetry": "Ag", "relative_intensity": null, "raman_active": true, "kinetic_energy": "O 100%"}, {"frequency_cm-1": 448, "symmetry": "Bu (⊥ b)", "relative_intensity": 3, "raman_active": false, "kinetic_energy": "O 79%"}, {"frequency_cm-1": 452, "symmetry": "Au (∥ b)", "relative_intensity": 4, "raman_active": false, "kinetic_energy": "O 77%, Te 16%"}, {"frequency_cm-1": 455, "symmetry": "Bg", "relative_intensity": null, "raman_active": true, "kinetic_energy": "O 98%"}, {"frequency_cm-1": 460, "symmetry": "Ag", "relative_intensity": null, "raman_active": true, "kinetic_energy": "O 100%"}, {"frequency_cm-1": 472, "symmetry": "Bg", "relative_intensity": null, "raman_active": true, "kinetic_energy": "O 99%"}, {"frequency_cm-1": 491, "symmetry": "Au (∥ b)", "relative_intensity": 9, "raman_active": false, "kinetic_energy": "O 84%"}, {"frequency_cm-1": 557, "symmetry": "Ag", "relative_intensity": null, "raman_active": true, "kinetic_energy": "O 100%", "motion": "stretches Te–O"}, {"frequency_cm-1": 559, "symmetry": "Ag", "relative_intensity": null, "raman_active": true, "kinetic_energy": "O 100%", "motion": "stretches Te–O"}, {"frequency_cm-1": 566, "symmetry": "Bg", "relative_intensity": null, "raman_active": true, "kinetic_energy": "O 100%", "motion": "stretches Te–O"}, {"frequency_cm-1": 626, "symmetry": "Bu (⊥ b)", "relative_intensity": 7, "raman_active": false, "kinetic_energy": "O 90%", "motion": "stretches Te–O"}, {"frequency_cm-1": 627, "symmetry": "Au (∥ b)", "relative_intensity": 72, "raman_active": false, "kinetic_energy": "O 91%", "motion": "stretches Te–O"}, {"frequency_cm-1": 640, "symmetry": "Bu (⊥ b)", "relative_intensity": 60, "raman_active": false, "kinetic_energy": "O 91%", "motion": "stretches Te–O"}, {"frequency_cm-1": 641, "symmetry": "Au (∥ b)", "relative_intensity": 0, "raman_active": false, "kinetic_energy": "O 90%", "motion": "stretches Te–O"}, {"frequency_cm-1": 643, "symmetry": "Bu (⊥ b)", "relative_intensity": 56, "raman_active": false, "kinetic_energy": "O 93%", "motion": "stretches Te–O"}, {"frequency_cm-1": 644, "symmetry": "Au (∥ b)", "relative_intensity": 1, "raman_active": false, "kinetic_energy": "O 88%", "motion": "stretches Te–O"}, {"frequency_cm-1": 693, "symmetry": "Bg", "relative_intensity": null, "raman_active": true, "kinetic_energy": "O 98%", "motion": "stretches Te–O"}, {"frequency_cm-1": 700, "symmetry": "Bg", "relative_intensity": null, "raman_active": true, "kinetic_energy": "O 100%", "motion": "stretches Te–O"}, {"frequency_cm-1": 707, "symmetry": "Ag", "relative_intensity": null, "raman_active": true, "kinetic_energy": "O 100%", "motion": "stretches Te–O"}]}, "ground_state": {"method": "r²SCAN+U", "program": "dft", "energy_above_hull_meV_per_atom": 0, "magnetic_order": "antiferromagnetic"}, "notes_on_the_results": {"notes": ["The Born charges, as means over directions and each element's atoms, are 2.45 for Ca, 2.45 for Co, 5.03 for Te and −2.07 for O. A line's dipole needn't follow from the mean Born charges, since their principal values run from −2.86 to −1.58 for O."]}, "run_times": {"this_property": ["r²SCAN+U finite-difference Γ-point phonons with their ground state (40 atoms, 32 k-points, spin-polarised): 4.7 h on 16 vCPUs (AMD EPYC).", "r²SCAN+U single point with Berry-phase polarisation, 61 runs (40 atoms, 4×4×4 k-mesh, spin-polarised): 4.4 to 9.4 min each on 16 vCPUs (AMD EPYC), summing to 7.8 h.", "HSE06 single point, with its SCF unconverged (40 atoms, 12 k-points, spin-polarised): 4.8 min on 16 vCPUs (AMD EPYC).", "HSE06 single point (40 atoms, 12 k-points, spin-polarised): 38 min on 16 vCPUs (AMD EPYC).", "HSE06 DFPT permittivity and Born charges with their ground state, with its SCF unconverged (40 atoms, 12 k-points, spin-polarised): 2.3 min on 32 vCPUs (AMD EPYC).", "HSE06 DFPT permittivity and Born charges with their ground state (40 atoms, 12 k-points, spin-polarised): 43 min on 32 vCPUs (AMD EPYC).", "Together these used 234 vCPU-hours."]}}